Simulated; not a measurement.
{"formula": "Cr3B4", "space_group": "Immm", "property": "relaxed structure and ground state", "method": {"name": "optB88-vdW", "program": "VASP 6.6.1", "in_general": "The crystal is relaxed with density functional theory in VASP, a plane-wave PAW code, using optB88-vdW, a nonlocal van der Waals functional, with spin. DFT starts from a learned potential's guess (PET-MAD or PET-OMat) where that lies near the starting structure, and from the starting structure too where the guess goes far. A few collinear magnetic orders are tried wherever a moment survives, and the relaxation keeps the starting symmetry unless such an order lowers it. All this is at 0 K, for perfectly ordered crystals, without zero-point energy, spin–orbit coupling or a Hubbard U. VASP gives the energies, forces and stresses, and our own optimiser moves the atoms and the cell, with the stress corrected for the finite cutoff."}, "values": {"volume_Å3_per_atom": 8.0, "density_g_per_cm3": 5.91, "formation_energy_eV_per_atom": -0.412, "band_gap_eV": 0.0, "magnetic_order": "none"}, "structure": {"cell": {"a": 2.937, "b": 2.931, "c": 13.012}, "sites": [["Cr", "2a", 0, 0, 0], ["Cr", "4j", 0.5, 0, 0.1861], ["B", "4i", 0, 0, 0.4336], ["B", "4j", 0.5, 0, 0.3602]], "relaxed_in": "optB88-vdW", "starting_structure": "a measured one from the Crystallography Open Database", "before_relaxation": {"space_group": "Immm", "cell": {"a": 2.952, "b": 2.986, "c": 13.02}, "sites": [["Cr", "2a", 0, 0, 0], ["Cr", "4j", 0.5, 0, 0.1861], ["B", "4i", 0, 0, 0.4351], ["B", "4j", 0.5, 0, 0.3607]]}}, "measured": ["Measured at an unlisted temperature: a = 2.952 Å, b = 2.986 Å and c = 13.020 Å (Acta Chemica Scandinavica, 1961; COD 1511725). The relaxed volume is 2.4% smaller. In the measured cell, the relaxed fractional coordinates put every atom within 0.02 Å of its measured place."], "notes_on_the_results": {"notes": ["Relaxed Cr₃B₄: space group Immm, 7 atoms in the primitive cell, 8.00 Å³ per atom, 5.91 g/cm³", "Neighbours: Cr1 has 12 B (8 at 2.25 and 4 at 2.34 Å) and 8 Cr (4 at 2.83, 2 at 2.93 and 2 at 2.94 Å). Cr2 has 7 B (2 at 2.14, 4 at 2.16 and 1 at 2.27 Å) and 10 Cr at 2.66 to 2.94 Å. B1 has 3 B (1 at 1.73 and 2 at 1.75 Å) and 6 Cr (2 at 2.14 and 4 at 2.25 Å). B2 has 2 B at 1.75 Å (114° apart) and 7 Cr (4 at 2.16, 1 at 2.27 and 2 at 2.34 Å).", "Formation energy: −0.412 eV per atom, from antiferromagnetic bcc Cr (space group Im-3m) and α-rhombohedral B (space group R-3m).", "Magnetism: no moments. No lower state came from starting with parallel or opposed spins.", "Band gap (optB88-vdW): none, so it is a metal. The density of states at the Fermi level, averaged over about 0.1 eV, is 0.68 per eV per atom."]}, "run_times": {"this_calculation": ["VASP, optB88-vdW single point, 23 runs: from 27 s (7 atoms, 432 k-points, light settings) to 9.8 min (14 atoms, 200 k-points, spin-polarised, light settings) on 16 vCPUs, summing to 54 min.", "The learned potential PET-OMat, finite-difference Hessian to precondition DFT's relaxation, 7 runs: from 7 s to 13 s (both of those: 7 atoms) on 4 vCPUs, summing to 73 s.", "VASP, optB88-vdW relaxation, 7 runs: from 2.1 min (7 atoms, 384 k-points, 3 steps) to 24 min (14 atoms, 192 k-points, spin-polarised, 7 steps) on 16 vCPUs, summing to 73 min.", "VASP, optB88-vdW single point with band energies (7 atoms, 800 k-points, bands at 327 k-points): 82 s on 16 vCPUs (Intel Xeon).", "Together these used 34 vCPU-hours."]}}